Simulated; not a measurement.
{"formula": "Ge(SO4)2·2H2O", "space_group": "P2_1/c", "property": "spin–orbit splittings at the band edges", "method": {"name": "r²SCAN with spin–orbit coupling", "program": "dft", "known_error": "In our tests on 11 semiconductors with no atom heavier than tellurium, r²SCAN's split-off energies were typically 5% under the measured ones (in Carrier and Wei, arXiv:cond-mat/0403409), while its gaps are usually too narrow, and its spin splittings have had only one test against measurement (Sakano et al., arXiv:1205.3005)."}, "notes": ["The bands, and so the gap, were made self-consistent with spin–orbit coupling, with no atom moved.", "The crystal has an inversion, which with time reversal keeps every level twofold, so no band's spins are split.", "Coordinates of k are in the reciprocal axes of the conventional cell.", "The remaining notes are on the crystal's structure and ground state.", "The gap in r²SCAN+rVV10 is typically 20 to 30% too narrow, by our tests."], "structure": {"cell": {"a": 6.815, "b": 5.389, "c": 9.255, "beta": 107.67}, "sites": [["Ge", "2a", 0, 0, 0], ["H", "4e", 0.2433, 0.162, 0.4644], ["H", "4e", 0.3673, 0.1426, 0.0943], ["S", "4e", 0.2466, 0.7323, 0.2951], ["O", "4e", 0.0553, 0.646, 0.3317], ["O", "4e", 0.1668, 0.7424, 0.6221], ["O", "4e", 0.2279, 0.214, 0.0412], ["O", "4e", 0.3169, 0.5309, 0.8639], ["O", "4e", 0.4023, 0.5409, 0.3289]], "relaxed_in": "r²SCAN+rVV10", "starting_structure": "a guess, made by putting other elements into another crystal's structure, and relaxing or resizing it with learned potentials"}, "values": {"r²SCAN_gap_without_the_coupling_eV": 5.17, "r²SCAN_gap_with_the_coupling_eV": 5.17, "valence_top_at": "zone-boundary point k = (0.5, 0, 0)", "conduction_bottom_at": "Γ", "valence_spin_splitting_meV": 0, "valence_spin_splitting_coefficient_α_eV_Å": 0, "conduction_spin_splitting_meV": 0, "conduction_spin_splitting_coefficient_α_eV_Å": 0}, "ground_state": {"method": "r²SCAN+rVV10", "program": "dft", "energy_above_hull_meV_per_atom": 0, "magnetic_order": "none"}, "notes_on_the_results": {"notes": ["Without the coupling, neither edge is a threefold level that lies clear of the other bands, so no split-off energy is given."]}, "run_times": {"this_property": ["r²SCAN single point (34 atoms, 36 k-points): 19 s on 4 vCPUs (Intel Xeon).", "r²SCAN single point (34 atoms, 120 k-points): 7 s on 16 vCPUs (AMD EPYC).", "r²SCAN single point with band energies, 2 runs (34 atoms, 36 k-points): 11 s (bands at 75 k-points) and 11 s (bands at 21 k-points) on 16 vCPUs.", "r²SCAN+SOC single point with band energies (34 atoms, 36 k-points, with a search for the band edges over many further k-points): 18 s on 16 vCPUs (Intel Xeon).", "Together these used 14 vCPU-minutes."]}}